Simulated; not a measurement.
{"step": "CH2NH2* → CHNH2* + H*", "face": "TaSi₂(10-12)", "about": "Part of a network of reactions for the thermal atomic layer deposition of TaSi2 on itself. The slab was cut from the crystal at rev-vdW-DF2's lattice (a = 4.800, c = 6.586 Å), and is 7.6 Å thick, with its lowest 52% of atoms held and Si outermost. In rev-vdW-DF2 it had the lowest surface energy of 24 endings of 6 low-index faces that aren't polar, each in its smallest cell, at chemical potentials midway between those of the film's equilibria with its two neighbouring solids. In rev-vdW-DF2's tests of this slab with Cl, CO and an adatom, a finer k-mesh than the energies' moved an energy of adsorption by up to 0.009 eV (0.6%), a wider cell (where the site was the same) by 0.01 eV (0.7%), and more held layers by 0.06 eV (3.8%), where the percentages are of those energies' mean size.", "method": "Plane-wave PAW DFT in our DFT code. rev-vdW-DF2 made the structures and vibrations, from starts that learned potentials proposed, and r²SCAN+rVV10, optB88-vdW and RPBE are single points on those structures. optB88-vdW is close kin to rev-vdW-DF2, so their agreement shows little, and RPBE has no dispersion, so it binds large fragments too weakly. A star marks what is adsorbed. Each fragment is alone in its cell on a clean face, where a film that grows is crowded and rough. Energies are electronic, with no zero-point energy unless they say so. The slab is Ta27Si60, with its lowest 45 atoms held, in a cell of 1.53 nm² by 25 Å, with a dipole correction. Its k-mesh is 2×2 shifted for structures and 3×3 shifted for energies, which are extrapolated from a Gaussian smearing of 0.2 eV. Each energy had a search for lower electronic states. rev-vdW-DF2's also tested for a magnet, and the other methods have spin only where it found one. Wavenumbers are with the slab held still, so by the reduced mass the stretch of a bond to one of its atoms is too low, by up to about half where that atom is much the lighter. Reactants and products are each at their lowest found, and apart, from runs that aren't among those timed here. Atoms count as bonded within 1.22 times the sum of their covalent radii plus 0.1 Å, and hollows of different stacking aren't told apart.", "search": "The learned potential PET-MAD began 18 scans and 40 guesses with the bonds half made, and refined the lowest, which it also tried at 24 other places. Another learned potential climbed from 32 copies of the lowest tops. DFT tried 2 of the lowest paths, and a lower one may exist. Moves between sites and conformers are taken to be faster than the step. One calculator jumped between all these structures, which is the likely cause of any warning on its trajectory's energy.", "known_errors": ["Against 15 barriers of small molecules on Ru, Rh, Ir and NiAl, derived from measurements (three are those of functionals that match molecular beams, one of them RPBE), the mean absolute error was 0.41 eV (46% of the mean size) in rev-vdW-DF2, 0.50 (55%) in r²SCAN+rVV10, 0.35 (39%) in optB88-vdW and 0.16 (18%) in RPBE. On average rev-vdW-DF2 put the 7 from the gas 0.56 eV (77%) too low, the 5 splittings on the surface 0.29 eV (31%) too low and the 3 recombinations 0.28 eV (22%) too high. In rev-vdW-DF2, 29 differences between them of over 0.2 eV (0.87 on average) were 58% off, and 86% had the right sign. So rev-vdW-DF2 missed our pass mark (0.2 eV and 25%, with differences under 50% off and 85% right in sign). RPBE met it. Trends between faces are barely tested. No measured case had a halogen, a precursor or a large ligand, or was on Mo or a silicide.", "A random 162 steps were searched again on PET-MAD alone, about three times as hard and from another seed. In rev-vdW-DF2 its top was over 0.1 eV lower (about 14% of a typical barrier) in 24, and that much higher in 11. Only 10 of the lower ones were converged saddles that lead to the products, and those were at most 0.5 eV lower.", "As a test of the program alone, VASP made r²SCAN+rVV10 single points on the same structures for 1099 steps of smaller fragments without spin. Its barriers differed from our DFT code's by a mean 0.004 eV (0.6% of their mean size), and by at most 0.03."], "outcome": "The top is a saddle that was converged on DFT's forces, with a negative curvature along its mode. DFT relaxations from its two sides gave the structures before and after it. Those could stop at 0.05 eV/Å, so either may be a shelf and no true minimum.", "top_above_the_reactants_eV": {"rev-vdW-DF2": 1.23, "r²SCAN+rVV10": 1.28, "optB88-vdW": 1.33, "RPBE": 1.28, "range": "0.10 eV, 8% of their mean size (0.10 eV without RPBE)"}, "reaction_energy_eV": {"rev-vdW-DF2": 0.36, "r²SCAN+rVV10": 0.37, "optB88-vdW": 0.38, "RPBE": 0.54, "range": "0.18 eV, 44% of their mean size (0.02 eV without RPBE)", "signs": "agree"}, "rates": {"about": "By transition-state theory, at kT/h over the highest in free energy of the top and the two sides, with no tunnelling, diffusion or count of equivalent paths. Where two fragments meet, a constant is per site, and is to be multiplied by both coverages. The adsorbate's atoms vibrate harmonically on a rigid slab, with imaginary modes and those under 50 cm⁻¹ raised to that, which understates the entropy of what is loosely bound.", "°C": [200, 300, 400], "forward": {"rev-vdW-DF2_zero_point_change_to_the_top_eV": -0.16, "rev-vdW-DF2_prefactor_over_the_top_at_300_°C_per_s": "5.0e+12", "log10_rate_constant_per_s": {"rev-vdW-DF2": [1.3, 3.3, 4.8], "r²SCAN+rVV10": [0.7, 2.8, 4.3], "optB88-vdW": [0.2, 2.5, 4.0], "RPBE": [0.7, 2.8, 4.3], "range": [1.1, 0.8, 0.8], "range_without_RPBE": [1.1, 0.8, 0.8]}}, "backward": {"rev-vdW-DF2_zero_point_change_to_the_top_eV": -0.01, "rev-vdW-DF2_prefactor_over_the_top_at_300_°C_per_s": "7.4e+12", "log10_rate_constant_per_s": {"rev-vdW-DF2": [3.8, 5.4, 6.5], "r²SCAN+rVV10": [3.3, 5.0, 6.2], "optB88-vdW": [2.9, 4.6, 5.9], "RPBE": [5.0, 6.4, 7.4], "range": [2.1, 1.8, 1.5], "range_without_RPBE": [0.9, 0.8, 0.6]}}}, "in_rev-vdW-DF2": {"apart": {"CH2NH2*": "C to 1 Si; N to 1 Ta", "CHNH2*": "C to 1 Si and 2 Ta; N to 1 Ta", "H*": "H to 1 Si and 1 Ta"}, "along_the_path": {"before": {"eV_against_the_top_on_the_structures_mesh": -0.37, "parting_C1–H2_Å": 1.15, "bonded": "C to 1 Si and 1 Ta; H to 1 Ta; N to 1 Ta"}, "top": {"eV_against_the_top_on_the_structures_mesh": 0.0, "parting_C1–H2_Å": 1.58, "bonded": "C to 1 Si and 1 Ta; H to 1 Ta; N to 1 Ta"}, "after": {"eV_against_the_top_on_the_structures_mesh": -0.44, "parting_C1–H2_Å": 2.39, "bonded": "C to 1 Si and 1 Ta; H to 1 Si and 1 Ta; N to 1 Ta"}}, "at_the_top": {"bonds_to_the_slab_Å": {"C1–Si(s)": [1.9], "C1–Ta(s)": [2.4], "H2–Ta(s)": [1.86], "N4–Ta(s)": [2.35]}, "own_bonds_Å": {"C1–H3": 1.1, "C1–N4": 1.48, "N4–H5": 1.03, "N4–H6": 1.03}, "bader_charge_e": -1.04, "bader_charges_e": {"C1": -0.59, "H2": -0.16, "H3": 0.04, "N4": -1.06, "H5": 0.35, "H6": 0.38}, "work_function_eV": {"clean": 4.94, "with_it": 4.37}, "d_band_centre_of_the_bonded_atoms_when_clean_eV": 0.62, "largest_move_of_a_slab_atom_Å": 0.2, "wavenumbers_cm-1": "995i 200 233 350 371 565 616 783 947 955 1003 1148 1212 1559 1658 2967 3207 3368", "structure_Å": "C1 0.00 0.00 1.14; H2 -0.78 -1.35 0.88; H3 0.36 -0.30 2.13; N4 -1.25 0.80 1.13; H5 -2.06 0.26 1.47; H6 -1.17 1.64 1.72; Ta(s) 0.10 -1.48 -0.76; Si(s) 1.17 0.95 -0.02; Ta(s) -1.35 1.46 -1.12"}}, "doubts": ["Some of these results are doubtful; see the notes after them."], "notes_on_the_results": {"doubts": ["CHNH2* moves an atom of the slab by 1.07 Å, so it doesn't simply lie on the face as that was cut."]}, "run_times": ["a search for a fragment's poses with the learned potential PET-MAD (93 atoms): 260 s on 16 vCPUs (Intel Xeon).", "a search for a step's saddles with the learned potential PET-MAD (93 atoms): 737 s on 16 vCPUs (AMD EPYC).", "rev-vdW-DF2 search for a saddle and its ends in our DFT code, with the learned potential PET-MAD choosing the steps (93 atoms): 1,176 s on 16 vCPUs (AMD EPYC).", "rev-vdW-DF2 relaxation of a slab in our DFT code (87 atoms): 36 s on 16 vCPUs (AMD EPYC).", "rev-vdW-DF2 single point on a slab in our DFT code, with a search for lower electronic states, 3 runs (87 to 93 atoms): 24 to 766 s each on 16 vCPUs (AMD EPYC, Intel Xeon).", "r²SCAN+rVV10 single point on a slab in our DFT code, with a search for lower electronic states, 2 runs (87 to 93 atoms): 135 to 309 s each on 16 vCPUs (AMD EPYC, Intel Xeon).", "optB88-vdW single point on a slab in our DFT code, with a search for lower electronic states, 2 runs (87 to 93 atoms): 43 to 153 s each on 16 vCPUs (AMD EPYC, Intel Xeon).", "RPBE single point on a slab in our DFT code, with a search for lower electronic states, 2 runs (87 to 93 atoms): 48 to 78 s each on 16 vCPUs (AMD EPYC, Intel Xeon).", "searches for saddles and their ends with a learned potential, and not DFT (93 atoms): 25 s on one shared H100.", "rev-vdW-DF2 force constants of an adsorbate by finite differences in our DFT code (93 atoms): 1,285 s on 16 vCPUs (Intel Xeon)."]}